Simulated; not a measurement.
{"formula": "Li8Rh4O11", "space_group": "P1", "property": "plasma frequency and Fermi velocity", "method": {"name": "r²SCAN", "program": "The DFT code and BoltzTraP2 26.3.1", "known_error": "In our tests on 28 metals, its plasma frequencies missed the measured ones by 13% in the median and were mostly too high, most of all in the magnets Fe and FeSn, at 1.7 and 2.6 times the measured."}, "notes": ["BoltzTraP2 interpolated the bands from 1540 irreducible k-points. The sums over the Fermi surface are at 300 K, without spin–orbit coupling. The plasma frequency is Drude's, unscreened. All electrons are taken to have one mean free path λ, which isn't calculated. Correlations that make electrons heavier are left out.", "These are the figures of the magnetic order that is given, and can change much with that order.", "The remaining notes are on the crystal's structure and ground state.", "Without a U, r²SCAN can turn an insulating oxide or halide with moments into a metal.", "r²SCAN can give a metal moments that are too large, or that the real one lacks, and can choose the wrong order."], "caution": "Some of these results are doubtful; see the notes after them.", "structure": {"cell": {"a": 4.987, "b": 5.067, "c": 8.867, "alpha": 72.86, "beta": 82.63, "gamma": 81.04}, "sites": [["Li", "1a", 0, 0, 0], ["Li", "1a", -0.0009, 0.703, 0.3138], ["Li", "1a", 0.2561, 0.4695, 0.0759], ["Li", "1a", 0.4913, 0.8701, 0.1422], ["Li", "1a", 0.4952, 0.54, 0.4751], ["Li", "1a", 0.5256, 0.1871, 0.8071], ["Li", "1a", 0.7406, 0.9539, 0.5561], ["Li", "1a", 0.9711, 0.3868, 0.618], ["Rh", "1a", 0.229, 0.7832, 0.7313], ["Rh", "1a", 0.2545, 0.1198, 0.3917], ["Rh", "1a", 0.7453, 0.2834, 0.2274], ["Rh", "1a", 0.7599, 0.6234, 0.8876], ["O", "1a", 0.1197, 0.0911, 0.1893], ["O", "1a", 0.1247, 0.7573, 0.5239], ["O", "1a", 0.3555, 0.1514, 0.5978], ["O", "1a", 0.37, 0.8284, 0.9247], ["O", "1a", 0.378, 0.4914, 0.2716], ["O", "1a", 0.5957, 0.5767, 0.6992], ["O", "1a", 0.6216, 0.9165, 0.3496], ["O", "1a", 0.6471, 0.2625, 0.0163], ["O", "1a", 0.8709, 0.6432, 0.095], ["O", "1a", 0.8792, 0.3182, 0.4255], ["O", "1a", 0.8771, 0.9907, 0.7711]], "relaxed_in": "r²SCAN", "starting_structure": "a calculated one from the Open Quantum Materials Database"}, "values": {"plasma_frequency_eV": 0.5, "rms_fermi_velocity_1e5_m_per_s": 0.63, "resistivity_times_mean_free_path_1e-16_ohm_m2": 130, "lowest_plasma_frequency_eV": 0.32, "highest_plasma_frequency_eV": 0.66, "resistivity_times_mean_free_path_along_best_axis_1e-16_ohm_m2": 84.2, "resistivity_times_mean_free_path_along_worst_axis_1e-16_ohm_m2": 280, "spin_polarisation_of_current_percent": -100}, "ground_state": {"method": "r²SCAN", "program": "dft", "energy_above_hull_meV_per_atom": 51, "magnetic_order": "ferromagnetic", "kind_of_order_is_decided_in_this_method": false}, "notes_on_the_results": {"notes": ["The plasma frequency is 0.66 eV at 18° from a, 0.48 at 9° from the normal to the ab plane and 0.32 at 23° from [1−10], with a root mean square of 0.50.", "The resistivity times λ is 84.2 × 10⁻¹⁶ Ω m² at 20° from a, 131 at 7° from the normal to the ab plane and 280 at 21° from [1−10], with a harmonic mean of 130.", "The mean plasma frequency is 0.00 eV for the majority spin and 0.50 eV for the minority spin, which add in squares. In these sums the two spins have 0.00 and 0.22 states per eV and atom. With one relaxation time, the current's spin polarisation is 100%, in favour of the minority spin.", "In this method it has few carriers, whose number rests on a slight overlap of the bands, so these figures are only rough.", "The remaining notes are on the crystal's structure and ground state.", "The magnetic order is undecided, since the lowest states are too close to rank with confidence.", "The ground state leaves out spin–orbit coupling, which is strong on Rh, and can change or remove the moments, and with them the order and any gap."]}, "run_times": {"this_property": ["r²SCAN single point with band energies, 7 runs (23 atoms, 576 k-points, spin-polarised): from 1.9 min (bands at 196 k-points) to 5.5 min (bands at 514 k-points) on 16 vCPUs (Intel Xeon), summing to 26 min.", "BoltzTraP2, band interpolation and Boltzmann transport, 3 runs (23 atoms): from 6 s (11 bands, 196 irreducible k-points) to 11 s (12 bands, 1,540 irreducible k-points) on 4 vCPUs (AMD EPYC), summing to 23 s.", "Together these used 6.9 vCPU-hours."]}}